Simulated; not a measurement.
{"material": "Fd-3m TiW(100) [bcc (100)] on P4₂/n Nb₃Si(100)", "family": "joints between two conductors", "design": {"substrate": "Nb3Si", "film": "TiW", "fit": 1}, "method": "One abrupt interface between two stoichiometric slabs in vacuum, at 0 K, with the film strained to the substrate. Indices are on the axes of each space group's standard setting. Each crystal was relaxed beforehand in r²SCAN+rVV10 in VASP. The learned potential PET-MAD ranked its faces and endings, and with D3 chose the arrangement, and but for magnetic metals and some other magnets set the film's thinning and inner displacements and each slab's far face, which DFT holds as they are. r²SCAN+rVV10 in our DFT code (PAW, 480 eV, dipole correction) relaxed up to 6 Å on each side of the interface, and the same atoms of each slab alone, for up to three pairs of endings. The values are those of the pair with the highest work of separation less the cost of its two cuts, which is the potential's less what the bare slabs gain in DFT.", "check_against_measurements": {"summary": "The works were compared with published values for 30 pairs. The 6 pairs of solid elements, whose values rest on estimated surface energies, were 0.27 J/m² off (root mean square), but the 24 of a metal on a carbide, nitride or boride, mostly measured as liquid drops and then raised by 28% (the median by which the solid metals' calculated surface energies exceed their liquids' measured surface tensions), were 1.3 J/m² too high on average, and their differences hardly beat predicting none (1.15 against 1.26 J/m²). The work functions of 41 faces, nearly all of elements, were 0.31 eV off, and 0.11 eV too low on average. Works between other compounds, and the distance, are unchecked. About a fifth of the library was added after this comparison: most of its magnets, ordered alloys and semimetals, every crystal of over 24 atoms, and those with Pr, Nd or a noble gas.", "properties": {"work of separation": {"bar": "missed, with an error in a change of 1.18 J/m², against a bar of 0.45 and 1.44 for predicting no change", "least_change_taken_as_resolved": "1.45 J/m²"}, "contact potential": {"bar": "missed, with an error in a change of 0.41 eV, against a bar of 0.30 and 0.82 for predicting no change", "least_change_taken_as_resolved": "0.45 eV"}}}, "warnings": ["Only those faces of Nb₃Si that have small cells were tried, so it may have one of lower energy.", "TiW is a small ordered cell, which stands for a crystal whose mixed atoms are usually disordered.", "Nothing tests how far the two crystals would react in time, or whether this interface could be grown. Other faces, endings or oxygen contents can give very different values."], "caution": "Some of these results are doubtful; see the notes after them.", "substrate": {"formula": "Nb3Si", "space_group": "P4_2/n", "lattice_lengths_A": [10.206, 10.206, 5.192], "face": "(100)", "cells_in_the_ending": 1, "outer_planes_before_relaxing": "Nb₂, NbSi at 0.8 Å, NbSi at 1.2 Å, Nb₂ at 1.9 Å", "on_the_relaxed_bare_face": "each element's outermost atom lies at a depth of 0.0 Å for Nb and 0.3 Å for Si", "bare_work_function_eV": 3.65}, "film": {"formula": "TiW", "space_group": "Fd-3m", "lattice_lengths_A": [6.341, 6.341, 6.341], "face": "(100)", "cells_in_the_ending": 1, "outer_planes_before_relaxing": "TiW, TiW at 1.6 Å", "on_the_relaxed_bare_face": "each element's outermost atom lies at a depth of 0.0 Å for Ti and 0.3 Å for W", "note": "The lattice lengths are the unstrained crystal's, and the bare levels the strained film's.", "bare_work_function_eV": 3.72}, "fit": "5 cells of TiW(100) on 2 of Nb₃Si(100), with [031] along [010], in 106.0 Å² and 176 atoms; the film is strained by +3.6% and +1.8% in the plane and −3.4% along its normal", "values": {"work_of_separation_J_per_m2": 4.43, "shortest_distance_across_A": 2.47, "contact_potential_eV": 0.07}, "standard_errors": {}, "definitions": {"work_of_separation_J_per_m2": "The energy to part the interface into two relaxed slabs, with the film still strained.", "shortest_distance_across_A": "The shortest distance between an atom of the substrate and one of the film.", "contact_potential_eV": "The film's work function less the substrate's, on the bare faces that join."}, "search": ["the learned potential PET-MAD, with D3's dispersion, relaxed 48 placings of 3 pairs of endings, and has a work of separation of 4.86 J/m² for this one", "Nb₃Si ends, before relaxing and in one cell of its face, in Nb₂, NbSi at 0.8 Å, NbSi at 1.2 Å, Nb₂ at 1.9 Å", "TiW ends, before relaxing and in one cell of its face, in TiW, TiW at 1.6 Å", "TiW's indices are on its ordered cell's axes, and its (100) is the (100) face of its parent bcc"], "other_endings": ["in the same DFT with Nb₃Si ending in NbSi, Nb at 0.6 Å, Nb₂ at 1.2 Å, NbSi at 1.9 Å (the cut goes through a plane of Nb₂Si, and leaves it partly filled, with NbSi), which ranks 0.36 J/m² behind: contact potential −0.60 eV and work of separation 4.17 J/m², with a bare work function of 4.32 eV for Nb₃Si and Ti–Nb nearest across (its joined cell's furthest atom, of Si, moved 2.20 Å; less sure, for a rearranged joined cell)", "in the same DFT with Nb₃Si ending in Nb, Nb₂Si at 0.6 Å, Nb₂Si at 1.5 Å, Nb at 2.1 Å, which ranks 0.49 J/m² behind: contact potential −0.16 eV and work of separation 3.94 J/m², with a bare work function of 3.88 eV for Nb₃Si and W–Si nearest across (its joined cell's furthest atom, of Si, moved 0.83 Å)"], "bonding": "shortest distance across 2.47 Å (Ti–Si, the film's atom first); contacts within 1.17 times their covalent radii and 0.7 Å of both atoms' shortest: Ti–Si 4.7 per nm² at 2.47–2.94 Å, W–Si 5.7 per nm² at 2.52–2.73 Å, Ti–Nb 20.8 per nm² at 2.57–3.34 Å, W–Nb 18.9 per nm² at 2.63–3.52 Å", "structure": {"cell_A": [[0.0, 10.206, 0.0], [-10.384, 0.0, 0.0], [0.0, 0.0, 40.32]], "symbols": "Nb Nb Si Nb Nb Si Nb Nb Nb Nb Si Nb Nb Si Nb Nb Nb Nb Si Nb Nb Si Nb Nb Nb Nb Si Nb Nb Si Nb Nb Nb Nb Si Nb Nb Si Nb Nb Nb Nb Si Nb Nb Si Nb Nb Nb Nb Si Nb Nb Si Nb Nb Nb Nb Si Nb Nb Si Nb Nb Nb Nb Si Nb Nb Si Nb Nb Nb Nb Si Nb Nb Si Nb Nb Nb Nb Si Nb Nb Si Nb Nb Nb Nb Si Nb Nb Si Nb Nb Ti W Ti W Ti W Ti W Ti W Ti W Ti W Ti W Ti W Ti W Ti W Ti W Ti W Ti W Ti W Ti W Ti W Ti W Ti W Ti W Ti W Ti W Ti W Ti W Ti W Ti W Ti W Ti W Ti W Ti W Ti W Ti W Ti W Ti W Ti W Ti W Ti W Ti W Ti W Ti W", "substrate_atoms": 96, "positions_from_the_learned_potential_A": [[-3.79, 5.13, 6.91], [-10.31, 7.73, 7.64], [-1.18, 5.23, 7.17], [-2.5, 2.36, 7.63], [-5.06, 3.15, 8.22], [-1.36, 9.99, 8.0], [-2.53, 7.22, 8.39], [-3.92, 10.13, 8.74], [-2.45, 4.26, 9.42], [-5.09, 5.97, 9.5], [-3.71, 2.07, 10.08], [-1.15, 1.46, 10.11], [-1.26, 8.75, 10.4], [-3.85, 8.11, 10.46], [-5.03, 4.07, 11.19], [-2.47, 6.01, 11.32], [-4.01, 0.13, 11.76], [-2.52, 2.92, 12.25], [-1.45, 0.29, 12.41], [-5.12, 7.04, 12.49], [-2.67, 8.27, 13.23], [-1.14, 4.82, 13.31], [-0.07, 2.18, 13.47], [-3.77, 4.94, 13.92], [-0.17, 9.34, 14.42], [-2.77, 0.99, 14.55], [-4.05, 7.2, 15.13], [-1.42, 6.59, 15.25], [-1.42, 3.61, 15.58], [-4.05, 3.0, 15.7], [-2.76, 9.24, 16.26], [-0.16, 0.87, 16.43], [-3.81, 5.25, 16.87], [-0.07, 8.05, 17.33], [-1.14, 5.42, 17.5], [-2.68, 1.92, 17.58], [-5.18, 3.01, 18.33], [-1.45, 9.93, 18.42], [-2.52, 7.36, 18.46], [-4.05, 10.08, 19.02], [-2.5, 4.17, 19.35], [-4.99, 6.12, 19.5], [-3.77, 1.99, 20.39], [-1.09, 1.52, 20.29], [-1.07, 8.79, 20.72], [-3.74, 8.24, 20.69], [-5.17, 4.09, 21.11], [-2.35, 6.06, 21.15], [-8.98, 5.13, 6.91], [-5.12, 7.73, 7.64], [-6.38, 5.23, 7.17], [-7.69, 2.36, 7.63], [-10.25, 3.15, 8.22], [-6.55, 9.99, 8.0], [-7.72, 7.22, 8.39], [-9.12, 10.13, 8.74], [-7.65, 4.26, 9.42], [-10.28, 5.97, 9.5], [-8.9, 2.07, 10.08], [-6.34, 1.46, 10.11], [-6.45, 8.75, 10.4], [-9.05, 8.11, 10.46], [-10.22, 4.07, 11.19], [-7.66, 6.01, 11.32], [-9.2, 0.13, 11.76], [-7.71, 2.92, 12.25], [-6.64, 0.29, 12.41], [-10.31, 7.04, 12.49], [-7.86, 8.27, 13.23], [-6.34, 4.82, 13.31], [-5.27, 2.18, 13.47], [-8.96, 4.94, 13.92], [-5.36, 9.34, 14.42], [-7.96, 0.99, 14.55], [-9.24, 7.2, 15.13], [-6.61, 6.59, 15.25], [-6.61, 3.61, 15.58], [-9.24, 3.0, 15.7], [-7.97, 9.24, 16.28], [-5.36, 0.86, 16.35], [-8.99, 5.27, 16.89], [-5.3, 8.07, 17.32], [-6.39, 5.33, 17.5], [-7.89, 1.96, 17.63], [-10.29, 3.18, 18.39], [-6.63, 10.03, 18.39], [-7.74, 7.27, 18.54], [-9.19, 10.03, 19.12], [-7.66, 4.19, 19.54], [-10.2, 6.21, 19.64], [-8.94, 2.05, 20.43], [-6.42, 1.35, 20.58], [-6.43, 8.64, 20.51], [-8.87, 8.15, 20.91], [-10.19, 4.25, 21.52], [-7.73, 5.88, 21.63], [-6.91, 1.01, 33.41], [-5.86, 4.07, 33.19], [-4.83, 2.02, 31.92], [-7.94, 3.05, 31.9], [-5.87, 4.07, 30.35], [-6.9, 1.01, 30.32], [-7.94, 3.05, 28.8], [-4.83, 2.03, 28.8], [-6.98, 1.02, 27.22], [-5.93, 4.09, 27.28], [-4.96, 2.08, 25.79], [-8.0, 3.02, 25.6], [-6.04, 4.25, 24.14], [-6.95, 1.02, 24.04], [-7.75, 3.05, 22.47], [-4.8, 2.11, 22.84], [-2.76, 3.05, 33.41], [-1.71, 6.11, 33.19], [-0.67, 4.07, 31.92], [-3.79, 5.09, 31.9], [-1.71, 6.11, 30.35], [-2.75, 3.05, 30.32], [-3.79, 5.09, 28.8], [-0.67, 4.07, 28.8], [-2.75, 3.0, 27.31], [-1.65, 6.08, 27.3], [-0.61, 3.96, 25.76], [-3.79, 5.07, 25.93], [-1.55, 5.84, 24.21], [-2.77, 2.88, 24.46], [-3.78, 5.05, 23.25], [-2.3, 3.3, 21.97], [-4.83, 7.13, 33.41], [-3.78, 10.19, 33.19], [-2.75, 8.15, 31.92], [-5.87, 9.17, 31.9], [-3.79, 10.19, 30.35], [-4.83, 7.13, 30.32], [-5.87, 9.17, 28.8], [-2.75, 8.15, 28.8], [-4.85, 7.17, 27.32], [-3.8, 10.2, 27.33], [-2.6, 8.1, 25.85], [-5.98, 9.26, 25.72], [-3.76, 10.2, 24.5], [-4.78, 7.26, 24.54], [-5.22, 9.57, 22.54], [-2.73, 8.03, 22.99], [-0.68, 9.17, 33.41], [-10.01, 2.03, 33.19], [-8.98, 10.19, 31.92], [-1.71, 1.01, 31.9], [-10.02, 2.03, 30.35], [-0.67, 9.17, 30.32], [-1.71, 1.01, 28.8], [-8.98, 10.19, 28.8], [-0.58, 9.16, 27.24], [-9.99, 1.99, 27.22], [-8.98, 10.2, 25.43], [-1.6, 0.93, 25.73], [-10.27, 2.14, 23.69], [-0.62, 9.17, 24.08], [-2.29, 0.58, 22.45], [-9.08, 0.05, 22.32], [-8.99, 5.09, 33.41], [-7.94, 8.15, 33.19], [-6.9, 6.11, 31.92], [-10.02, 7.13, 31.9], [-7.94, 8.15, 30.35], [-8.98, 5.09, 30.32], [-10.02, 7.13, 28.8], [-6.9, 6.11, 28.8], [-8.97, 5.09, 27.22], [-7.96, 8.18, 27.21], [-6.97, 6.2, 25.71], [-9.94, 7.13, 25.63], [-7.77, 8.11, 23.63], [-8.98, 5.04, 24.08], [-10.27, 7.01, 22.6], [-5.25, 6.83, 22.11]], "relaxed_positions_A": [[-3.79, 5.13, 6.91], [-10.31, 7.73, 7.64], [-1.18, 5.23, 7.17], [-2.5, 2.36, 7.63], [-5.06, 3.15, 8.22], [-1.36, 9.99, 8.0], [-2.53, 7.22, 8.39], [-3.92, 10.13, 8.74], [-2.45, 4.26, 9.42], [-5.09, 5.97, 9.5], [-3.71, 2.07, 10.08], [-1.15, 1.46, 10.11], [-1.26, 8.75, 10.4], [-3.85, 8.11, 10.46], [-5.03, 4.07, 11.19], [-2.47, 6.01, 11.32], [-4.01, 0.13, 11.76], [-2.52, 2.92, 12.25], [-1.45, 0.29, 12.41], [-5.12, 7.04, 12.49], [-2.67, 8.27, 13.23], [-1.14, 4.82, 13.31], [-0.07, 2.18, 13.47], [-3.77, 4.94, 13.92], [-0.17, 9.34, 14.42], [-2.77, 0.99, 14.55], [-4.05, 7.2, 15.13], [-1.42, 6.59, 15.25], [-1.42, 3.61, 15.58], [-4.05, 3.0, 15.7], [-2.77, 9.24, 16.27], [-0.17, 0.88, 16.45], [-3.78, 5.25, 16.88], [-0.05, 8.07, 17.33], [-1.13, 5.42, 17.52], [-2.68, 1.91, 17.58], [-5.16, 3.04, 18.36], [-1.46, 9.91, 18.43], [-2.52, 7.36, 18.49], [-4.05, 10.09, 19.05], [-2.48, 4.19, 19.4], [-4.98, 6.12, 19.54], [-3.77, 1.99, 20.42], [-1.11, 1.53, 20.28], [-1.07, 8.8, 20.75], [-3.72, 8.29, 20.76], [-5.14, 4.14, 21.16], [-2.36, 6.05, 21.2], [-8.98, 5.13, 6.91], [-5.12, 7.73, 7.64], [-6.38, 5.23, 7.17], [-7.69, 2.36, 7.63], [-10.25, 3.15, 8.22], [-6.55, 9.99, 8.0], [-7.72, 7.22, 8.39], [-9.12, 10.13, 8.74], [-7.65, 4.26, 9.42], [-10.28, 5.97, 9.5], [-8.9, 2.07, 10.08], [-6.34, 1.46, 10.11], [-6.45, 8.75, 10.4], [-9.05, 8.11, 10.46], [-10.22, 4.07, 11.19], [-7.66, 6.01, 11.32], [-9.2, 0.13, 11.76], [-7.71, 2.92, 12.25], [-6.64, 0.29, 12.41], [-10.31, 7.04, 12.49], [-7.86, 8.27, 13.23], [-6.34, 4.82, 13.31], [-5.27, 2.18, 13.47], [-8.96, 4.94, 13.92], [-5.36, 9.34, 14.42], [-7.96, 0.99, 14.55], [-9.24, 7.2, 15.13], [-6.61, 6.59, 15.25], [-6.61, 3.61, 15.58], [-9.24, 3.0, 15.7], [-7.96, 9.24, 16.28], [-5.35, 0.86, 16.37], [-8.97, 5.27, 16.9], [-5.29, 8.08, 17.33], [-6.36, 5.34, 17.52], [-7.89, 1.97, 17.63], [-10.28, 3.18, 18.41], [-6.64, 10.03, 18.39], [-7.71, 7.3, 18.56], [-9.19, 10.06, 19.12], [-7.65, 4.18, 19.56], [-10.18, 6.21, 19.65], [-8.96, 2.06, 20.47], [-6.42, 1.37, 20.58], [-6.4, 8.65, 20.52], [-8.86, 8.17, 20.91], [-10.2, 4.25, 21.49], [-7.7, 5.91, 21.61], [-6.9, 0.99, 33.43], [-5.85, 4.05, 33.21], [-4.81, 2.01, 31.94], [-7.93, 3.03, 31.92], [-5.85, 4.06, 30.38], [-6.89, 0.99, 30.34], [-7.93, 3.04, 28.82], [-4.81, 2.01, 28.82], [-6.98, 1.01, 27.23], [-5.93, 4.09, 27.32], [-5.03, 2.14, 25.78], [-7.98, 3.02, 25.62], [-6.1, 4.36, 24.09], [-6.95, 1.06, 24.04], [-7.76, 3.09, 22.47], [-4.82, 2.18, 22.9], [-2.74, 3.03, 33.43], [-1.69, 6.1, 33.21], [-0.66, 4.05, 31.94], [-3.78, 5.08, 31.92], [-1.7, 6.1, 30.38], [-2.74, 3.03, 30.34], [-3.78, 5.08, 28.82], [-0.66, 4.06, 28.82], [-2.74, 2.98, 27.29], [-1.61, 6.06, 27.34], [-0.52, 3.95, 25.83], [-3.77, 5.07, 26.01], [-1.38, 5.57, 24.09], [-2.68, 2.86, 24.55], [-3.76, 5.08, 23.4], [-2.32, 3.3, 22.05], [-4.82, 7.12, 33.43], [-3.77, 10.18, 33.21], [-2.74, 8.14, 31.94], [-5.85, 9.16, 31.92], [-3.78, 10.18, 30.38], [-4.81, 7.12, 30.34], [-5.85, 9.16, 28.82], [-2.74, 8.14, 28.82], [-4.83, 7.18, 27.3], [-3.78, 10.18, 27.34], [-2.49, 7.99, 25.83], [-6.05, 9.3, 25.74], [-3.74, 10.2, 24.59], [-4.87, 7.31, 24.63], [-5.2, 9.64, 22.57], [-2.71, 7.97, 23.07], [-0.66, 9.16, 33.43], [-10.0, 2.01, 33.21], [-8.97, 10.18, 31.94], [-1.7, 0.99, 31.92], [-10.01, 2.01, 30.38], [-0.66, 9.16, 30.34], [-1.7, 0.99, 28.82], [-8.97, 10.18, 28.82], [-0.58, 9.16, 27.25], [-9.97, 1.97, 27.26], [-8.97, 10.2, 25.39], [-1.52, 0.91, 25.75], [-10.28, 2.17, 23.63], [-0.61, 9.17, 24.09], [-2.37, 0.54, 22.44], [-9.04, 0.08, 22.34], [-8.97, 5.08, 33.43], [-7.92, 8.14, 33.21], [-6.89, 6.09, 31.94], [-10.01, 7.12, 31.92], [-7.93, 8.14, 30.38], [-8.97, 5.08, 30.34], [-10.01, 7.12, 28.82], [-6.89, 6.1, 28.82], [-8.96, 5.08, 27.26], [-7.97, 8.18, 27.25], [-7.04, 6.19, 25.76], [-9.94, 7.13, 25.65], [-7.76, 8.11, 23.63], [-8.98, 5.04, 24.12], [-10.24, 7.01, 22.61], [-5.21, 6.84, 22.2]], "largest_force_eV_per_A": 0.074}, "notes_on_the_results": {"warnings": ["The joined cell has rearranged, moving an atom of W in TiW by 1.9 Å, and another search could end elsewhere."]}, "run_times": ["structure search with the learned potential PET-MAD and D3 (176 atoms): 388 s on 16 vCPUs (Intel Xeon).", "r²SCAN+rVV10 relaxation of a slab in our DFT code, 7 runs (80 to 176 atoms): 74 to 1,016 s each on 16 vCPUs (AMD EPYC).", "r²SCAN+rVV10 single point of a slab in our DFT code, 3 runs (176 atoms): 412 to 621 s each on 60 vCPUs (Intel Xeon).", "r²SCAN+rVV10 single point of a slab in our DFT code, 4 runs (80 to 96 atoms): 64 to 110 s each on 16 vCPUs (AMD EPYC)."]}